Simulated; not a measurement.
{"formula": "MgCoIn4", "space_group": "I4/mcm", "property": "Bader charges", "method": {"name": "r²SCAN, with Bader's analysis of the density", "program": "our DFT code", "known_error": "In our tests on over 100 crystals, our DFT code's and VASP's mean charges of an element differed by 0.01 e in the median, and by about 0.3 e at most, in perchlorates, where our DFT code's match a calculation with all the electrons."}, "notes": ["A Bader charge is not an oxidation state: in a salt it's usually smaller, and in an alloy it also counts how the atoms share the space.", "Our own script averages the atoms' charges, and gives any maximum of the density on a bond between two like atoms of a non-metal or metalloid to those atoms.", "Electrons between the atoms, as in an electride, count as an atom's unless the density has a maximum there.", "The remaining notes are on the crystal's structure and ground state.", "r²SCAN puts the magnetic metals Cr, Fe and Co too low in energy beside many of their compounds, so one that has been made can seem unstable, most of all where that element is among its competing phases.", "r²SCAN can give a metal moments that are too large, or that the real one lacks, and can choose the wrong order."], "values": {"mean_charges_e": {"Mg": 1.54, "Co": -0.75, "In": -0.2}, "mean_basin_volumes_Å3": {"Mg": 6.6, "Co": 18.1, "In": 25.7}}, "structure": {"cell": {"a": 6.8, "c": 11.047}, "sites": [["Mg", "4c", 0, 0, 0], ["Co", "4a", 0, 0, 0.25], ["In", "16l", 0.1605, 0.6605, 0.1426]], "relaxed_in": "r²SCAN", "starting_structure": "a calculated one, made by putting other elements into a structure from the Materials Project or the Crystallography Open Database and relaxing it with the learned potential PET-OMat"}, "ground_state": {"method": "r²SCAN", "program": "our DFT code", "energy_above_hull_meV_per_atom": 71, "magnetic_order": "antiferromagnetic"}, "run_times": {"this_property": ["Our DFT code, r²SCAN single point with Bader charges (24 atoms, 192 k-points, spin-polarised): 96 s on 16 vCPUs (AMD EPYC)."]}}